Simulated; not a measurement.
{"property": "binding energies and charge levels of a defect pair", "host": "rutile SnO₂", "formula": "SnO2", "space_group": "P4_2/mnm", "defect": "Nb on a site of Sn next to a vacancy of O", "symbol": "Nb_Sn–v_O", "method": "The defects' values and the gaps are calculated by DFT, and not measured. The main ones are the hybrid HSE06's, with PBE0's and r²SCAN's beside them where those were obtained. The program is the DFT code, a plane-wave PAW code, at 420 eV, with one mean-value k-point in each supercell. In every functional the cell is held at r²SCAN's lattice, and the host's sites and the distances between them are r²SCAN's. At each charge r²SCAN relaxed many starts in the small cell (sites, bonds made or broken, spins and random moves), and the best of those in the main cell. HSE06 then relaxed the best few at the charges that might be stable, with further starts where a carrier might settle on one atom. PBE0, whose gap is wider, relaxed HSE06's lowest states again. Charged cells have Kumagai and Oba's correction (Phys. Rev. B 89, 195205), by our own code, with the static permittivity. Band edges are the perfect crystal's in the same functional, a hybrid's from a coarse mesh plus r²SCAN's change to a fine one, and they aren't shifted to the measured gap. As a check of the size, r²SCAN's lowest structures were relaxed again in the large cell. There is no spin–orbit coupling, dispersion term or vibrational energy. Each run's spin is collinear and fixed. Open shells with no net spin were tried only on dangling bonds in a covalent crystal, or where some moments had turned over by themselves. Holes on separate anions were mostly tried only with parallel spins, so their net spin is undecided.", "known_error": "Against 60 measured levels of pairs, most of them in Si and none a deep one in an oxide, this method's HSE06 missed by 0.09 eV on average and by at most 0.42, so close levels or spins may be in the wrong order, and 14 of the 60 came out metastable or at or beyond a band's edge. Against 18 measured binding energies HSE06 missed by 0.21 eV on average and by at most 0.74, nearly always binding too strongly. Other functionals' values weren't checked against measurements. Levels in wide-gap oxides and nitrides are probably less sure, since they move with the share of exact exchange. The large cell moved about 95% of r²SCAN's levels and bindings by 0.09 eV or less, though it tends to move a layered host's further. Searching 61 defects again, with three times the random moves, found a lower state in HSE06 for 5 of them, by 0.2 to 0.5 eV, and at 7 of 183 stable charges.", "definitions": "The two parts are nearest neighbours of their kinds of site, and an interstitial lies beside its partner or on an atom beside it. A binding energy is the separate parts' energy less the pair's, so it's positive where they attract. At a fixed charge the parts share it in the cheapest way that their counted states allow, which may leave a hole (h⁺) or an electron (e⁻) to the crystal. At a given Fermi level each has its own stable charge, and electrons come and go at that level. A neutral defect is the lowest of its neutral state and its charged ones with their carriers given to the crystal, at the band's edge or self-trapped. Each charge has the lowest sites, shape and spin that were found for it, so a level may join states on unlike sites. Levels are thermodynamic. Stable charges, structures and unlabelled values are HSE06's. A level at or just beyond an edge is of a localised state, and may lie inside the real gap, above all where HSE06's is too narrow. Another functional's values are for the same charges, from its own valence band, and may lie outside its own gap. They're left out where no such state was obtained in it, or its lowest isn't counted. A state isn't counted if a carrier has over 30% of its weight spread on the far half of the atoms, so shallow, hydrogen-like levels are missing, and such a donor or acceptor shows as charged across the gap. Nor is one in which the host breaks down at an extreme charge, by joining its anions with more holes than the parts bring or by further atoms leaving their sites, though most that have a milder charge's shape do count, as do most pairs with v_O at +2. Such states weren't searched in full. A state's energy is its cell's less the perfect cell's, with its electrons exchanged at the valence band's top and no reservoir for its atoms. Its nearest atoms are in Å from its middle. An atom's moment is the spin in its share of the cell, which can be a neighbour's dangling bond's. A small v is a vacancy.", "notes_with_values_in_HSE06_unless_they_name_another_method": [], "band_gap_eV": {"HSE06": 2.84, "PBE0": 3.55, "r2SCAN": 1.77}, "binding_energies": {"at_fixed_charge": [{"reaction": "Nb_Sn(+1) + v_O(+2) → Nb_Sn–v_O(+3)", "binding_eV": {"HSE06": -0.56, "PBE0": -0.57, "r2SCAN": -0.58, "r2SCAN_in_the_large_cell": -0.62}}, {"reaction": "Nb_Sn(+1) + v_O(0) → Nb_Sn–v_O(+1)", "binding_eV": {"HSE06": -0.23, "PBE0": -0.22, "r2SCAN": -0.29, "r2SCAN_in_the_large_cell": -0.33}}], "by_fermi_level_in_HSE06": [{"fermi_level": "the valence band's top", "reaction": "Nb_Sn(+1) + v_O(+2) → Nb_Sn–v_O(+3)", "binding_eV": {"HSE06": -0.56}}, {"fermi_level": "mid-gap", "reaction": "Nb_Sn(+1) + v_O(+2) → Nb_Sn–v_O(+3)", "binding_eV": {"HSE06": -0.56}}, {"fermi_level": "the conduction band's bottom", "reaction": "Nb_Sn(+1) + v_O(0) → Nb_Sn–v_O(+1)", "binding_eV": {"HSE06": -0.23}}], "between_neutral_defects_in_HSE06": {"binding_eV": {"HSE06": -0.23}, "with_their_carriers_in_the_crystal": ["Nb_Sn–v_O(+1)", "Nb_Sn(+1)"]}, "further_apart_in_r2SCAN": {"charge": 3, "about": "Some pairings beyond nearest neighbours, on the nearest pair's kinds of site, each relaxed once at its spin, with no search. A negative energy means that it's bound more strongly.", "pairings": [{"sites_apart_Å": 3.61, "energy_above_the_nearest_pair_eV": {"r2SCAN": -0.08}}, {"sites_apart_Å": 3.81, "energy_above_the_nearest_pair_eV": {"r2SCAN": 0.1}}, {"sites_apart_Å": 4.26, "energy_above_the_nearest_pair_eV": {"r2SCAN": -0.1}}, {"sites_apart_Å": 4.26, "energy_above_the_nearest_pair_eV": {"r2SCAN": -0.09}}, {"sites_apart_Å": 4.67, "energy_above_the_nearest_pair_eV": {"r2SCAN": 0.01}}, {"sites_apart_Å": 4.83, "energy_above_the_nearest_pair_eV": {"r2SCAN": -0.1}}, {"sites_apart_Å": 4.83, "energy_above_the_nearest_pair_eV": {"r2SCAN": -0.09}}]}}, "stable_charges_in_HSE06": [3, 1], "charge_transition_levels": [{"transition": "(+3/+1)", "above_valence_band_eV": {"HSE06": 2.27, "PBE0": 2.66, "r2SCAN": 1.32, "r2SCAN_in_the_large_cell": 1.31}, "below_conduction_band_in_HSE06_eV": 0.57}], "levels_of_metastable_charges_between": [{"transition": "(+3/+2)", "above_valence_band_eV": {"HSE06": 2.3, "PBE0": 2.7, "r2SCAN": 1.28, "r2SCAN_in_the_large_cell": 1.26}, "below_conduction_band_in_HSE06_eV": 0.54}, {"transition": "(+2/+1)", "above_valence_band_eV": {"HSE06": 2.24, "PBE0": 2.63, "r2SCAN": 1.36, "r2SCAN_in_the_large_cell": 1.35}, "below_conduction_band_in_HSE06_eV": 0.6}], "levels_at_or_just_beyond_an_edge_in_HSE06": [{"transition": "(+1/0)", "above_valence_band_eV": {"HSE06": 3.18, "r2SCAN": 2.36}, "below_conduction_band_in_HSE06_eV": -0.34}], "parts_alone": {"Nb_Sn": {"stable_charges_in_HSE06": [1], "charge_transition_levels": []}, "v_O": {"stable_charges_in_HSE06": [2, 1, 0], "charge_transition_levels": [{"transition": "(+2/+1)", "above_valence_band_eV": {"HSE06": 2.41, "PBE0": 2.81, "r2SCAN": 1.4, "r2SCAN_in_the_large_cell": 1.39}, "below_conduction_band_in_HSE06_eV": 0.43}, {"transition": "(+1/0)", "above_valence_band_eV": {"HSE06": 2.47, "PBE0": 2.86, "r2SCAN": 1.52, "r2SCAN_in_the_large_cell": 1.51}, "below_conduction_band_in_HSE06_eV": 0.37}]}}, "states": [{"method": "HSE06", "charge": 3, "stable_for_fermi_levels_eV": [0.0, 2.27], "net_spin_μB": 0, "structure": "One Nb lies 0.33 Å from a 6-fold site of Sn, with 5 O at 1.82 to 1.98 Å. A 3-fold site of O is empty, 2.40 Å from the Nb.", "energy_eV": {"HSE06": 2032.941}, "of_which_Kumagai_Oba_correction_eV": 1.234, "nearest_atoms": ["Nb 0.54 -0.54 0.92", "O 1.36 -1.35 2.33", "O 1.11 -1.10 -0.85", "O -0.50 0.49 2.20", "O -1.01 -1.74 0.68", "O 1.72 1.03 0.67", "Sn 0.50 -0.50 -2.67", "Sn -2.20 2.20 -0.92", "O -2.84 1.03 -2.46", "O -2.85 1.04 0.63", "O -1.06 2.86 -2.46", "O -1.06 2.86 0.63", "O 1.75 1.08 -2.49", "O -1.05 -1.79 -2.49"]}, {"method": "HSE06", "charge": 2, "stable_for_fermi_levels_eV": null, "net_spin_μB": 1, "structure": "One Nb lies on a 6-fold site of Sn, with 5 O at 1.83 to 1.97 Å. A 3-fold site of O is empty, 2.33 Å from the Nb. Its largest moments, in μB, are 0.20 on Sn, 0.19 on Sn and 0.10 on O.", "energy_eV": {"HSE06": 2035.244}, "of_which_Kumagai_Oba_correction_eV": 0.545}, {"method": "HSE06", "charge": 1, "stable_for_fermi_levels_eV": [2.27, 2.84], "net_spin_μB": 0, "structure": "One Nb lies on a 6-fold site of Sn, with 5 O at 1.85 to 2.08 Å. A 3-fold site of O is empty, 2.29 Å from the Nb.", "energy_eV": {"HSE06": 2037.486}, "of_which_Kumagai_Oba_correction_eV": 0.112, "nearest_atoms": ["Nb -0.54 0.54 0.85", "Sn -0.15 0.16 -2.34", "O -1.32 1.32 -0.64", "O -1.32 1.32 2.34", "O -1.74 -1.04 0.72", "O 1.03 1.75 0.73", "O 0.50 -0.50 2.31", "Sn 2.02 -2.02 -0.88", "O 1.04 -2.87 0.72", "O 2.88 -1.04 0.72"], "next_state_found": {"method": "HSE06", "higher_by_eV": {"HSE06": 0.07}, "net_spin_μB": 0, "structure": "One Nb lies on a 6-fold site of Sn, with 5 O at 1.85 to 1.97 Å. A 3-fold site of O is empty, 2.27 Å from the Nb."}}, {"method": "HSE06", "charge": 0, "stable_for_fermi_levels_eV": null, "net_spin_μB": 1, "structure": "One Nb lies on a 6-fold site of Sn, with 5 O at 1.97 to 2.07 Å. A 3-fold site of O is empty, 2.16 Å from the Nb. Its largest moments, in μB, are 0.78 on Nb.", "energy_eV": {"HSE06": 2040.669}, "of_which_Kumagai_Oba_correction_eV": 0}], "search": {"charges_tried": [-1, 0, 1, 2, 3, 4], "r2SCAN_relaxations_in_the_small_cell": 249, "r2SCAN_relaxations_in_the_main_cell": 23, "HSE06_relaxations": 8}, "host_crystal": {"lattice": "relaxed in r²SCAN", "primitive_cell_Å": ["0.0000 0.0000 3.2003", "4.7600 0.0000 0.0000", "0.0000 4.7600 0.0000"], "atoms_Å": ["Sn 0.0000 0.0000 0.0000", "Sn 2.3800 2.3800 1.6002", "O 1.4560 1.4560 0.0000", "O 3.3040 3.3040 0.0000", "O 0.9240 3.8361 1.6002", "O 3.8361 0.9240 1.6002"], "static_permittivity_in_r2SCAN_xx_yy_zz": [11.9, 11.9, 9.6], "supercells": {"small": {"atoms": 72, "nearest_image_Å": 9.6}, "main": {"atoms": 120, "nearest_image_Å": 12.4, "matrix": [[-2, 2, -1], [2, -1, -2], [-2, -2, 1]], "k_point": [0.188, -0.23, 0.25]}, "large": {"atoms": 288, "nearest_image_Å": 16.5}}}, "run_times": ["search of many r²SCAN relaxations, four at a time, in the small cell, 11 runs (71 to 72 atoms): 310 to 2,091 s each on 16 vCPUs (AMD EPYC, Intel Xeon).", "r²SCAN relaxation, in the main cell, 31 runs: 39 to 150 s each on 8 vCPUs (AMD EPYC, Intel Xeon).", "HSE06 band edges, in the primitive cell (6 atoms): 9 s on 32 vCPUs (AMD EPYC).", "r²SCAN band edges, in the primitive cell, 2 runs (6 atoms): 8 s each on 32 vCPUs (AMD EPYC).", "HSE06 relaxation, in the main cell, 9 runs: 5 to 12 s each on one H100.", "r²SCAN relaxation, in the large cell, 4 runs: 4 to 8 s each on one H100.", "PBE0 relaxation, in the main cell, 4 runs: 5 to 7 s each on one H100.", "PBE0 band edges, in the primitive cell (6 atoms): 8 s on 32 vCPUs (AMD EPYC)."]}